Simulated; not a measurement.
{"formula": "CePd2Al3", "space_group": "P6/mmm", "property": "magnetic ordering temperature, exchange couplings and magnons", "method": {"name": "r²SCAN linear response, with a classical Monte Carlo", "program": "The DFT code and UppASD 6.0.2"}, "notes": ["The spins are turned slightly, with all the electrons free to relax, and the energy is mapped on E = −Σ J e·e over pairs of unit vectors, so a positive J favours parallel spins.", "The response is on a k-mesh of 540 points, with 132 empty bands and a smearing of 0.1 eV.", "The Curie–Weiss temperature is much rougher than an ordering temperature, and can have the wrong sign where couplings compete.", "The remaining notes are on the crystal's structure and ground state.", "r²SCAN leaves the 4f electron of trivalent Ce at the Fermi level, which can make an insulator a metal. A partly filled 4f shell has several states in r²SCAN, and a calculation can end in one that is up to 0.1 eV per atom above the lowest.", "r²SCAN can give a metal moments that are too large, or that the real one lacks, and can choose the wrong order."], "caution": "Some of these results are doubtful; see the notes after them.", "values": {"neel_temperature_K": null}, "structure": {"cell": {"a": 5.443, "c": 4.237}, "sites": [["Ce", "1a", 0, 0, 0], ["Pd", "2c", "1/3", "2/3", 0], ["Al", "3g", 0.5, 0, 0.5]], "relaxed_in": "r²SCAN", "starting_structure": "a measured one from the Crystallography Open Database"}, "measured": ["The measured magnetic order is antiferromagnetic, by neutron diffraction, on an annealed polycrystal, at low temperature (Dönni et al., Zeitschrift für Physik B Condensed Matter, 1994).", "The measured Néel temperature is 2.8 K (quoted by Ribeiro et al., arXiv:0709.3135, 2007).", "A real order can be non-collinear, or repeat over a longer distance than any of the few arrangements that are calculated."], "ground_state": {"method": "r²SCAN", "program": "dft", "energy_above_hull_meV_per_atom": 0, "magnetic_order": "antiferromagnetic"}, "notes_on_the_results": {"notes": ["Because of the f moments of Ce, none of the figures below is given as a value.", "In this calculation it is a metal. Its spins are Ce 0.89 μB, with what they induce around them. Spin–orbit coupling is left out, and the functional describes the f moments of Ce badly, so what follows may be far from the truth.", "The chief couplings in meV, each with the first atom's number of such neighbours and how their spins lie: Ce–Ce −2.15 (2 at 4.24 Å, opposed), −0.40 (4 at 5.44 Å, opposed), +0.36 (2 at 5.44 Å, parallel), +0.13 (4 at 6.90 Å, opposed), −0.07 (8 at 6.90 Å, parallel), −0.27 (2 at 9.43 Å, parallel), +0.23 (4 at 9.43 Å, opposed), −0.18 (4 at 10.34 Å, opposed), +0.01 (8 at 10.34 Å, parallel), +0.19 (4 at 10.89 Å, parallel), −0.05 (2 at 10.89 Å, parallel).", "All of one atom's couplings add up to: Ce +4.86 meV. In such a sum each counts as positive where it favours this order. The model fades them out between 7 and 14 Å, and each sum is of the faded ones, though the chief couplings are given whole. Pairs that the crystal's symmetry relates have different couplings in this order, which no Heisenberg model on a rigid lattice would give. The couplings are therefore averaged, and then add up to: Ce +4.58 meV. In the model, parallel spins lie 4.7 meV per spin above this order, with the structure held.", "Cooled in UppASD, the model ends in a spiral or canted state, 0.25 meV per spin below this order. That gain is 10.0% of the cooled state's energy. In that state the Ce–Ce pairs at 5.44 Å that are parallel in this order have a mean cosine of −0.50, and the Ce–Ce pairs at 10.34 Å that are parallel in this order have a mean cosine of −1.00. That is for the averaged couplings. With those that were calculated, a small turn lowers this order's energy.", "In a classical Monte Carlo (UppASD) the cooled state orders at 9.5 K, against 20 K in mean field. That state isn't the collinear order that was calculated. Couplings from small turns may not hold so far from the calculated order, so they suggest only that turning some spins would lower it. Moments this small change their size as they turn, which the model leaves out, so the temperatures may be wrong by a factor of two or more. The Curie–Weiss temperature is −19 K.", "The remaining notes are on the crystal's structure and ground state.", "One compound that might be among its lowest competing phases, CePdAl (from the Materials Project, space group Pmmn, with 42 atoms in its primitive cell), went uncalculated, so the energy above the hull may be too low."]}, "run_times": {"this_property": ["r²SCAN single point (12 atoms, 75 k-points, spin-polarised, light settings): 48 s on 4 vCPUs (AMD EPYC).", "r²SCAN single point with exchange couplings (12 atoms, 540 k-points, spin-polarised): 16 min on 16 vCPUs (AMD EPYC).", "UppASD, classical Heisenberg Monte Carlo temperature scan with the model's ground state (2 spins and 108 couplings per cell, supercells of some thousands of spins): 55 s on 16 vCPUs (AMD EPYC).", "Together these used 4.7 vCPU-hours."]}}